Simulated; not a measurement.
{"formula": "Ag3Zr2F14", "space_group": "P-1", "property": "orbital make-up of the electronic states", "method": {"name": "r²SCAN, with Löwdin's projections of the states", "program": "our DFT code", "known_error": "In our tests on 61 crystals, our DFT code and VASP agreed within 0.05 eV on a centre and 1 point on a share nine times in ten, but another choice of orbitals often changes a share by 10 to 60% of itself, and typically moves a centre by 0.1 eV, or by 0.3 for an early metal's d and 0.7 for a metal's p."}, "notes": ["Our DFT code projects the states on free atoms' orbitals, made orthogonal by Löwdin's method, and our own script averages over energy, so counts and shares are approximate.", "A shell's centre is the mean energy of the middle 80% of its filled states, over all its element's atoms, and its marks are the means around their 10% and 90% points. Its count includes its share of the bonds, so a formally empty shell has one too.", "What a shell has below the lowest energy that is counted, as in the 2s bands of N, O and F, is left out, so its count can be short.", "Energies are from the valence-band top, and states are counted down to −12 eV. A shell may have gaps between its marks, so its centre is a mean and needn't be a level. Weight in a distant band can pull a mark far out, and the centre too.", "The shares of the highest filled and the lowest empty state are means over any states that are degenerate with them. Those within 0.3 eV can differ, since a flatter band nearby can outweigh that state.", "The rest of the states lies in shells that aren't named, such as most elements' outer s, or in no orbital, as between the atoms. Most metals' empty p shells aren't projected on, so their neighbours' counts and shares take in part of that weight.", "The remaining notes are on the crystal's structure and ground state.", "r²SCAN can choose the wrong magnetic order, or give one to a crystal that really has none."], "caution": "The crystal's structure or ground state is in some doubt; see the notes after the results.", "structure": {"cell": {"a": 5.647, "b": 5.703, "c": 9.253, "alpha": 87.9, "beta": 88.64, "gamma": 71.9}, "sites": [["Ag", "1a", 0, 0, 0], ["Ag", "2i", 0.1832, 0.1923, 0.6073], ["Zr", "2i", 0.4051, 0.4061, 0.214], ["F", "1b", 0, 0, 0.5], ["F", "1e", 0.5, 0.5, 0], ["F", "2i", 0.1556, 0.2868, 0.126], ["F", "2i", 0.1576, 0.5098, 0.3904], ["F", "2i", 0.1699, 0.7652, 0.1729], ["F", "2i", 0.3086, 0.8982, 0.8573], ["F", "2i", 0.3588, 0.419, 0.7113], ["F", "2i", 0.4957, 0.8614, 0.618]], "relaxed_in": "r²SCAN", "starting_structure": "a calculated one from the Materials Project"}, "values": {"filled_shells": {"Ag 4d": {"electrons_per_atom": 9.3, "centre_eV": -2.11, "lower_mark_eV": -4.8, "upper_mark_eV": -0.6}, "Zr 4d": {"electrons_per_atom": 1.5, "centre_eV": -4.18, "lower_mark_eV": -5.5, "upper_mark_eV": -2.4}, "F 2p": {"electrons_per_atom": 5.6, "centre_eV": -3.16, "lower_mark_eV": -5.0, "upper_mark_eV": -1.5}}, "shares_within_0.3_eV_of_the_valence_band_top_percent": {"Ag 4d": 55, "F 2p": 40, "Zr 4d": 1, "the rest": 3}, "shares_within_0.3_eV_of_the_conduction_band_bottom_percent": {"Ag 4d": 61, "F 2p": 35, "Zr 4d": 1, "the rest": 3}, "shares_of_the_highest_filled_state_percent": {"Ag 4d": 54, "F 2p": 42, "Zr 4d": 1, "the rest": 3}, "shares_of_the_lowest_empty_state_percent": {"Ag 4d": 62, "F 2p": 31, "Zr 4d": 1, "the rest": 5}}, "ground_state": {"method": "r²SCAN", "program": "our DFT code", "energy_above_hull_meV_per_atom": 25, "magnetic_order": "antiferromagnetic"}, "notes_on_the_results": {"notes": ["The remaining notes are on the crystal's structure and ground state.", "The crystal's relaxation began in space group C2/m with 19 atoms in the primitive cell, and didn't keep that symmetry.", "Without a U, the gap in r²SCAN of a compound with moments on an open d shell can be several times too narrow."]}, "run_times": {"this_property": ["Our DFT code, r²SCAN single point with density of states (38 atoms, 45 k-points, 396-point k-mesh for the density of states, spin-polarised): 6.6 min on 16 vCPUs (AMD EPYC)."]}}